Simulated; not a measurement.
{"formula": "U2MnCo3Si4", "space_group": "P-4m2", "property": "band gap", "method": {"name": "HSE06, without phonons or spin–orbit coupling", "program": "dft", "known_error": "In our tests HSE06 closed several narrow gaps, of up to 0.3 eV, and an optical one of 0.75 eV. A zero can also be false where the real crystal has a lower symmetry."}, "notes": ["The remaining notes are on the crystal's structure and ground state.", "r²SCAN puts the magnetic metals Cr, Fe and Co too low in energy beside many of their compounds, so one that has been made can seem unstable, most of all where that element is among its competing phases.", "A partly filled 5f shell has several states in r²SCAN, and a calculation can end in one that is up to 0.1 eV per atom above the lowest, with another gap and another ranking of the magnetic orders. In our tests, r²SCAN's volumes for metals with moments on uranium ran from 4% too small to 7% too large.", "DFT can miss strong correlation in the 5f bands of uranium, so the real states at the Fermi level may be quite different.", "r²SCAN can give a metal moments that are too large, or that the real one lacks, and can choose the wrong order."], "caution": "Some of these results are doubtful; see the notes after them.", "structure": {"cell": {"a": 3.918, "c": 9.66}, "sites": [["U", "2g", 0, 0.5, 0.259], ["Mn", "1a", 0, 0, 0], ["Co", "1b", 0.5, 0.5, 0], ["Co", "2g", 0, 0.5, 0.6246], ["Si", "1c", 0.5, 0.5, 0.5], ["Si", "1d", 0, 0, 0.5], ["Si", "2g", 0, 0.5, 0.8601]], "relaxed_in": "r²SCAN", "starting_structure": "a calculated one from the Alexandria database"}, "values": {"band_gap_eV": 0.0}, "ground_state": {"method": "r²SCAN", "program": "dft", "energy_above_hull_meV_per_atom": 77, "band_gap_eV": 0.0, "band_gap_with_spin_orbit_eV": 0.0, "magnetic_order": "ferrimagnetic", "kind_of_order_is_decided_in_this_method": false}, "notes_on_the_results": {"notes": ["Neither spin has a gap at the Fermi level in HSE06.", "The moments change markedly in HSE06: one on Co is 1.48 μB, against 0.59 μB in r²SCAN.", "In a metal a hybrid usually overstates the moments of d electrons, so the larger moment needn't be the right one.", "The remaining notes are on the crystal's structure and ground state.", "The ground state's moments on uranium are the spins alone, without the orbital moments that spin–orbit coupling brings. The real moments on uranium, and their order, may be quite different, and in many such metals they vanish.", "The magnetic order is undecided, since most of the net moment is that of Mn spins, alone or in chains or layers, on which the other spins' couplings largely cancel, and no order was obtained that differs only in that these alternate.", "In its magnetic order, a distortion strains the crystal by up to 0.6% and shifts atoms by up to 0.02 Å, which is averaged out in the structure that is given."]}, "run_times": {"this_property": ["HSE06 single point with band energies, with its SCF unconverged, 6 runs (10 atoms, 147 k-points, bands at 13 k-points, spin-polarised): 1.7 to 6.0 min each on 16 vCPUs (Intel Xeon), summing to 23 min.", "PBEsol+U single point, 3 runs (10 atoms, 18 k-points, spin-polarised): 28 to 38 s each on 4 vCPUs (Intel Xeon), summing to 1.7 min.", "PBEsol+U search for the lowest filling of the orbitals (10 atoms, 18 k-points, spin-polarised, light settings): 50 s on 4 vCPUs (Intel Xeon).", "HSE06 single point with band energies (10 atoms, 147 k-points, bands at 13 k-points, spin-polarised): 15 min on 16 vCPUs (Intel Xeon).", "Together these used 10 vCPU-hours."]}}